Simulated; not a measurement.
{"material": "amorphous SiO₂/largely crystalline HfO₂ with an oxide layer of 75% Yb and 25% Ba", "family": "dipole layers between amorphous silica and largely crystalline hafnia", "design": {"dopant": "Ba", "codopant": "Yb", "share": 75}, "added_cations_1e14_per_cm2": {"Ba": 1.81, "Yb": 5.44}, "method": "Learned potentials made this structure. NEP89 quenched the two films, and PET-MAD relaxed them, and then, with every mass set to 25 u, melted the middle of the stack at 5000 K, held it at 3200 K for 4.5 ps, cooled it to 1400 K in 9 ps and then to 100 K, and relaxed it. r²SCAN in VASP at 420 eV (PAW, Γ point, dipole correction) then relaxed it for up to 12 steps, towards 0.12 eV/Å. Atoms tagged 0 stayed where the potentials put them, and those tagged 2 moved as one body. A threshold shift is the vacuum step of a blank, which is the same stack with a layer of HfO₂, less this stack's. The learned potential is poor for open 4f shells, so it melted Lu in place of Yb, and only the DFT relaxation tells the two apart. There Yb is trivalent, with its 4f electrons held in the core, so their levels are left out of the gap. Our DFT code has no PAW file of Eu, Gd or Yb with 4f in the core, so VASP calculated these cells. The undoped ones are our DFT code's.", "check_against_measurements": "This method missed its check: for six elements, differences between mean shifts were 0.32 V off, where 0.25 was allowed and predicting no change gives 0.44. That supports a large change's direction, and not its size. The other quantities are unchecked. No measured shift was compared for Ba. No measured shift was compared for Yb.", "limits": "There is no silicon channel, gate metal or fixed charge, and the layer was put at the interface by hand. The potentials have no explicit long-range electrostatics. PET-MAD's energies favour large dipoles more than r²SCAN's do, so it probably exaggerates differences between layers. The slab's free faces can set its gap. The melt's height is fixed by an assumed volume for each oxide, which the added thickness mostly repeats.", "note": "This is one small glass. Its step scatters from glass to glass by 0.6 to 1.2 V, depending on the layer, so only the mean of many is a prediction. A state's shares are of its weight inside VASP's PAW spheres, and another division would give other shares.", "zero_of_the_shifts": "The blank only adds HfO₂ to HfO₂, which should shift nothing, yet its vacuum step lies 0.26 ± 0.05 V from that of the stack with no layer, for an unknown cause. So the zero of these shifts is unsure by about that much, and those from the blank were mostly more negative than the measured ones.", "threshold_shift_of_all_cells_V": {"mean": -0.688, "standard_error": 0.084, "cells": 128, "mean_from_the_stack_with_no_layer": -0.423}, "r2SCAN": {"vacuum_step_hafnia_less_silica_eV": -2.085, "slab_gap_eV": 3.315, "highest_filled_state_shares": {"O": 0.93, "Si": 0.0, "Hf": 0.0, "Yb": 0.07, "Ba": 0.0}, "lowest_empty_state_shares": {"O": 0.14, "Si": 0.0, "Hf": 0.86, "Yb": 0.0, "Ba": 0.0}, "threshold_shift_V": 0.189, "largest_force_left_eV_per_angstrom": 0.173, "dopants": {"Ba": {"effective_coordination_number": 5.95, "oxygen_bond_angstrom": 2.742, "share_of_its_oxygens_on_Si": 1.0, "share_of_its_oxygens_on_Hf": 0.18}, "Yb": {"effective_coordination_number": 5.17, "oxygen_bond_angstrom": 2.221, "share_of_its_oxygens_on_Si": 0.62, "share_of_its_oxygens_on_Hf": 0.5}}, "Si_O_Si_bridges": 38, "oxygens_on_one_Si": 20, "O_O_bonds": 0}, "structure_from_the_learned_potentials": {"cell_angstrom": [10.5, 10.5, 29.0], "elements": "O O O O Si Si O Si Si Si Si O O Si O O O O Si O O O Si O O O Si Si O Si Si Si Si O O O O Si O O O Si O Si O O O O Si O O O O O O Si Si O Si O O O O O Si O O O O Si O O Hf O O O O O O O O O O O O O O Hf O Hf O Hf O O Hf O O O O O Hf Hf O Hf O O O O O Hf O Hf Hf Hf O Hf O Hf O Hf O O O O O O Hf Hf Hf O Hf O O O Hf Hf Hf O O O O Hf Hf O O Yb O Ba O Ba Yb O O O Yb O O Yb O O Yb Yb O", "tags": "1110011010111111010010010010010001010111011110111000001101001110101001011121111211222112221122121211212122222221122212121212111222121121211211121111111111111111111", "positions_angstrom": [[10.382, 3.912, 12.827], [7.155, 3.944, 12.693], [1.102, 8.623, 14.295], [1.158, 9.436, 7.245], [10.282, 9.322, 8.051], [4.267, 4.717, 16.622], [2.198, 1.681, 12.59], [3.871, 9.848, 6.559], [9.216, 4.88, 16.475], [7.702, 5.45, 6.511], [4.04, 0.155, 9.47], [4.165, 7.083, 10.951], [1.117, 5.357, 11.084], [0.614, 8.085, 12.831], [3.839, 8.918, 13.102], [7.943, 3.629, 10.231], [6.388, 6.367, 6.312], [0.131, 0.909, 11.138], [8.786, 3.986, 8.904], [4.925, 8.612, 6.389], [10.302, 4.378, 9.147], [4.45, 1.598, 8.881], [5.206, 7.167, 7.072], [8.177, 10.32, 10.699], [5.641, 7.363, 8.637], [8.546, 9.056, 5.471], [3.345, 7.557, 12.28], [4.771, 2.083, 7.368], [7.656, 3.997, 5.776], [1.27, 4.385, 9.786], [1.164, 9.407, 5.633], [3.706, 4.853, 7.968], [9.131, 0.048, 5.874], [4.717, 5.013, 9.227], [3.899, 6.18, 7.032], [1.179, 4.283, 18.429], [9.299, 10.493, 7.504], [7.531, 4.763, 11.367], [2.325, 10.082, 16.215], [6.611, 2.692, 16.451], [9.624, 7.906, 7.591], [9.753, 10.023, 10.905], [5.573, 5.465, 17.127], [6.653, 10.065, 11.39], [5.375, 10.183, 10.288], [0.422, 7.996, 5.225], [2.714, 0.38, 10.407], [6.459, 5.845, 10.85], [5.262, 6.39, 9.94], [3.931, 3.467, 7.136], [6.352, 2.299, 7.235], [4.395, 0.877, 6.324], [0.125, 0.099, 5.168], [2.744, 9.601, 5.375], [6.526, 8.648, 12.118], [1.706, 1.487, 11.069], [9.46, 7.758, 5.955], [9.983, 9.107, 12.239], [7.792, 2.586, 6.582], [8.871, 6.288, 5.735], [4.484, 0.595, 14.684], [6.618, 0.606, 12.651], [8.895, 5.658, 11.447], [8.246, 1.367, 5.592], [1.37, 0.939, 16.269], [8.867, 2.793, 7.793], [1.715, 2.882, 10.234], [2.251, 5.004, 8.666], [7.91, 5.144, 8.116], [10.315, 5.323, 12.112], [3.472, 9.816, 8.147], [10.434, 9.322, 9.633], [2.134, 2.546, 18.571], [6.159, 7.995, 18.12], [1.587, 9.54, 23.829], [8.927, 8.351, 18.012], [6.215, 6.186, 14.516], [0.606, 2.404, 19.927], [3.238, 5.894, 19.913], [6.83, 6.042, 23.832], [0.821, 0.86, 17.845], [3.37, 2.562, 20.194], [1.902, 7.79, 22.012], [9.645, 9.545, 23.78], [9.641, 6.049, 23.787], [0.567, 6.322, 19.64], [0.052, 6.589, 13.148], [5.682, 0.792, 23.401], [4.432, 4.299, 21.819], [8.274, 6.045, 22.31], [3.324, 9.592, 20.127], [4.832, 7.741, 19.678], [4.432, 0.792, 21.814], [7.158, 4.294, 22.016], [6.409, 7.204, 16.152], [7.156, 0.793, 22.016], [3.45, 0.81, 18.245], [4.388, 6.052, 23.778], [8.68, 5.996, 20.179], [8.924, 4.032, 17.915], [5.686, 4.294, 23.404], [4.782, 0.786, 19.751], [7.156, 7.794, 22.019], [4.778, 4.441, 19.791], [1.905, 0.792, 22.012], [9.684, 0.793, 21.826], [9.644, 2.543, 23.781], [6.831, 9.544, 23.832], [1.902, 4.296, 22.007], [3.02, 9.541, 22.296], [4.389, 9.544, 23.769], [9.958, 0.75, 19.701], [2.196, 9.503, 18.359], [0.439, 0.792, 23.407], [9.683, 4.296, 21.827], [5.682, 7.793, 23.405], [7.654, 8.726, 15.517], [0.44, 4.292, 23.408], [8.789, 3.924, 15.271], [0.437, 7.79, 23.411], [0.588, 9.473, 19.635], [1.586, 6.038, 23.83], [8.529, 9.583, 20.208], [1.587, 2.545, 23.823], [5.822, 6.034, 20.001], [5.9, 2.689, 19.544], [7.431, 2.42, 18.222], [3.022, 6.043, 22.299], [8.272, 9.544, 22.308], [4.389, 2.544, 23.768], [9.962, 4.331, 19.723], [6.83, 2.543, 23.828], [8.602, 2.619, 20.108], [1.118, 7.938, 17.306], [8.274, 2.543, 22.307], [9.707, 7.756, 19.753], [3.021, 2.545, 22.294], [4.476, 3.735, 15.354], [8.616, 0.78, 18.181], [9.684, 7.79, 21.826], [3.368, 7.824, 18.226], [1.902, 6.205, 18.162], [7.296, 9.58, 18.507], [4.431, 7.792, 21.816], [2.315, 2.281, 16.411], [4.658, 1.679, 16.395], [3.114, 6.5, 13.499], [8.957, 1.901, 13.349], [6.056, 0.663, 18.003], [2.019, 4.03, 14.156], [5.906, 9.446, 13.985], [0.582, 1.006, 14.905], [0.148, 5.678, 16.438], [3.839, 3.804, 17.95], [9.666, 7.796, 16.108], [4.824, 8.338, 15.624], [2.985, 5.716, 16.365], [2.621, 0.05, 13.864], [5.887, 9.575, 20.032], [1.845, 8.065, 11.779], [6.658, 4.239, 14.71], [2.912, 7.69, 15.327], [8.247, 6.196, 16.458]]}, "structure_after_r2SCAN": {"cell_angstrom": [10.5, 10.5, 29.0], "elements": "O O O O Si Si O Si Si Si Si O O Si O O O O Si O O O Si O O O Si Si O Si Si Si Si O O O O Si O O O Si O Si O O O O Si O O O O O O Si Si O Si O O O O O Si O O O O Si O O Hf O O O O O O O O O O O O O O Hf O Hf O Hf O O Hf O O O O O Hf Hf O Hf O O O O O Hf O Hf Hf Hf O Hf O Hf O Hf O O O O O O Hf Hf Hf O Hf O O O Hf Hf Hf O O O O Hf Hf O O Yb O Ba O Ba Yb O O O Yb O O Yb O O Yb Yb O", "tags": "1110011010111111010010010010010001010111011110111000001101001110101001011121111211222112221122121211212122222221122212121212111222121121211211121111111111111111111", "positions_angstrom": [[10.469, 3.94, 12.769], [7.252, 3.991, 12.694], [1.088, 8.61, 14.315], [1.158, 9.436, 7.245], [10.282, 9.322, 8.051], [4.449, 4.818, 16.513], [2.256, 1.768, 12.535], [3.871, 9.848, 6.559], [9.419, 4.947, 16.324], [7.702, 5.45, 6.511], [4.059, 0.15, 9.458], [4.184, 7.104, 10.932], [1.16, 5.403, 11.049], [0.635, 8.128, 12.822], [3.896, 8.915, 13.12], [7.95, 3.621, 10.231], [6.388, 6.367, 6.312], [0.179, 0.933, 11.103], [8.786, 3.986, 8.904], [4.925, 8.612, 6.389], [10.295, 4.393, 9.151], [4.45, 1.598, 8.881], [5.206, 7.167, 7.072], [8.23, 10.325, 10.619], [5.641, 7.363, 8.637], [8.546, 9.056, 5.471], [3.378, 7.588, 12.25], [4.771, 2.083, 7.368], [7.656, 3.997, 5.776], [1.267, 4.401, 9.768], [1.164, 9.407, 5.633], [3.706, 4.853, 7.968], [9.131, 0.048, 5.874], [4.717, 5.016, 9.229], [3.899, 6.18, 7.032], [1.397, 4.397, 18.27], [9.299, 10.493, 7.504], [7.572, 4.784, 11.342], [2.476, 10.15, 16.077], [6.812, 2.794, 16.321], [9.624, 7.906, 7.591], [9.798, 10.046, 10.872], [5.705, 5.552, 17.199], [6.713, 10.074, 11.309], [5.408, 10.186, 10.25], [0.422, 7.996, 5.225], [2.752, 0.383, 10.423], [6.469, 5.836, 10.841], [5.278, 6.392, 9.93], [3.931, 3.467, 7.136], [6.352, 2.299, 7.235], [4.395, 0.877, 6.324], [0.125, 0.099, 5.168], [2.744, 9.601, 5.375], [6.584, 8.653, 12.038], [1.742, 1.521, 11.029], [9.46, 7.758, 5.955], [10.016, 9.16, 12.23], [7.792, 2.586, 6.582], [8.871, 6.288, 5.735], [4.595, 0.687, 14.543], [6.705, 0.611, 12.572], [8.936, 5.68, 11.39], [8.246, 1.367, 5.592], [1.521, 1.014, 16.137], [8.867, 2.793, 7.793], [1.731, 2.895, 10.177], [2.251, 5.004, 8.666], [7.91, 5.144, 8.116], [10.355, 5.354, 12.07], [3.472, 9.816, 8.147], [10.487, 9.316, 9.628], [2.342, 2.655, 18.411], [6.388, 8.114, 17.994], [1.842, 9.668, 23.619], [9.116, 8.433, 17.825], [6.114, 6.227, 14.534], [0.827, 2.527, 19.76], [3.482, 6.004, 19.725], [7.084, 6.17, 23.622], [1.019, 0.97, 17.721], [3.598, 2.661, 20.007], [2.156, 7.918, 21.803], [9.899, 9.673, 23.57], [9.896, 6.177, 23.577], [0.8, 6.416, 19.515], [0.06, 6.631, 13.099], [5.937, 0.92, 23.191], [4.686, 4.427, 21.609], [8.528, 6.173, 22.1], [3.566, 9.726, 19.944], [5.061, 7.876, 19.511], [4.686, 0.92, 21.604], [7.412, 4.422, 21.806], [6.566, 7.292, 16.086], [7.411, 0.921, 21.806], [3.658, 0.919, 18.065], [4.642, 6.18, 23.568], [8.924, 6.133, 19.983], [9.125, 4.146, 17.783], [5.94, 4.422, 23.194], [5.003, 0.92, 19.558], [7.41, 7.922, 21.809], [5.039, 4.603, 19.565], [2.159, 0.92, 21.802], [9.938, 0.922, 21.616], [9.898, 2.671, 23.571], [7.085, 9.672, 23.622], [2.157, 4.424, 21.797], [3.274, 9.669, 22.086], [4.643, 9.673, 23.559], [10.182, 0.884, 19.516], [2.406, 9.606, 18.207], [0.694, 0.92, 23.197], [9.938, 4.424, 21.617], [5.936, 7.921, 23.195], [7.79, 8.757, 15.365], [0.694, 4.421, 23.198], [9.044, 3.916, 15.171], [0.692, 7.919, 23.201], [0.811, 9.599, 19.477], [1.84, 6.166, 23.62], [8.771, 9.692, 20.013], [1.841, 2.674, 23.614], [6.048, 6.194, 19.903], [6.126, 2.831, 19.362], [7.655, 2.526, 18.067], [3.277, 6.172, 22.089], [8.526, 9.672, 22.098], [4.644, 2.672, 23.558], [10.205, 4.465, 19.541], [7.085, 2.671, 23.618], [8.832, 2.714, 19.927], [1.294, 8.03, 17.223], [8.528, 2.671, 22.097], [9.965, 7.883, 19.546], [3.276, 2.673, 22.084], [4.689, 3.828, 15.261], [8.829, 0.889, 18.007], [9.939, 7.918, 21.616], [3.569, 7.945, 18.081], [2.116, 6.321, 18.043], [7.52, 9.703, 18.353], [4.686, 7.92, 21.606], [2.486, 2.346, 16.235], [4.846, 1.777, 16.252], [3.136, 6.532, 13.457], [9.056, 1.927, 13.298], [6.278, 0.782, 17.851], [2.205, 4.096, 13.998], [6.009, 9.469, 13.898], [0.683, 1.034, 14.804], [0.31, 5.802, 16.328], [4.009, 3.852, 17.792], [9.863, 7.854, 15.92], [4.995, 8.452, 15.594], [3.178, 5.821, 16.258], [2.749, 0.136, 13.75], [6.119, 9.713, 19.864], [1.884, 8.145, 11.79], [6.888, 4.363, 14.698], [3.083, 7.8, 15.252], [8.37, 6.203, 16.187]]}, "run_times": ["melt and quench of 2 cells with the learned potential PET-MAD, 64 runs (163 atoms): 3,443 to 9,035 s each on 4 vCPUs (AMD EPYC, Intel Xeon).", "r²SCAN relaxation in VASP, 128 runs (163 atoms): 1,469 to 5,126 s each on 16 vCPUs (AMD EPYC, Intel Xeon).", "HSE06 single point in VASP, 4 runs (163 atoms): 1,320 to 2,649 s each on 16 vCPUs (AMD EPYC, Intel Xeon)."]}